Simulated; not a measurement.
{"formula": "BaCa(O2)2", "space_group": "P-1", "property": "Seebeck coefficient against doping and temperature", "of": {"carriers": "holes"}, "method": {"name": "Boltzmann equation at a constant relaxation time, on r²SCAN's bands with spin–orbit coupling", "program": "The DFT code and BoltzTraP2 26.3.1", "known_error": "In our only tests with gaps over 1 eV in r²SCAN, on three oxides and TiCoSb, whose gaps reach 2.2 eV, it fell short of all 14 measured coefficients, typically by a third."}, "notes": ["BoltzTraP2 interpolated the bands from 661 k-points that symmetry leaves distinct, and misses further points near the edges by about 1 meV.", "Each mass is that of one parabolic band with as many holes and the same conductivity or Seebeck coefficient.", "The values without an axis are for grains of all orientations side by side. In so low a symmetry the axes are the conductivity's principal ones, which are found anew at each doping and temperature.", "While one sign of carrier conducts, the coefficient depends on how the relaxation time changes with energy, and not on its length. The second set of values has scattering in proportion to the density of states, which in doped crystals missed measurements by more, nearly always falling short, and sometimes had the wrong sign.", "Doping only moves the Fermi level in the static crystal's bands, which is crude at 10²¹ per cm³. Phonon drag and polarons are left out, and whether the crystal can be so doped or so heated isn't calculated.", "The remaining notes are on the crystal's structure and ground state.", "The gap in r²SCAN is typically 20 to 30% too narrow, by our tests."], "caution": "Some of these results are doubtful; see the notes after them.", "structure": {"cell": {"a": 3.963, "b": 4.114, "c": 5.643, "alpha": 88.51, "beta": 87.45, "gamma": 80.05}, "sites": [["Ba", "1a", 0, 0, 0], ["Ca", "1h", 0.5, 0.5, 0.5], ["O", "2i", 0.0641, 0.1594, 0.4968], ["O", "2i", 0.4251, 0.4318, 0.8997]], "relaxed_in": "r²SCAN", "starting_structure": "a calculated one from the Open Quantum Materials Database"}, "values": {"net_doping_per_cm3": [1e+18, 1e+19, 1e+20, 1e+21], "seebeck_coefficient_microvolt_per_K": {"300 K": [665, 468, 278, 127], "600 K": [794, 596, 399, 216], "900 K": [857, 659, 461, 269]}, "seebeck_coefficient_with_scattering_by_density_of_states_microvolt_per_K": {"300 K": [560, 363, 176, 41], "600 K": [688, 490, 294, 117], "900 K": [765, 567, 370, 182]}, "seebeck_coefficient_by_axis_microvolt_per_K": {"best conducting": {"300 K": [661, 464, 274, 117], "600 K": [777, 579, 382, 196], "900 K": [838, 640, 442, 249]}, "second": {"300 K": [662, 465, 275, 120], "600 K": [787, 589, 392, 209], "900 K": [854, 655, 458, 265]}, "third": {"300 K": [783, 587, 410, 273], "600 K": [918, 720, 522, 320], "900 K": [930, 732, 534, 333]}}, "conductivity_over_relaxation_time_1e18_per_ohm_m_s": {"300 K": [0.017, 0.17, 1.7, 14], "600 K": [0.011, 0.11, 1.1, 10], "900 K": [0.0083, 0.083, 0.83, 7.8]}, "conductivity_over_relaxation_time_by_axis_1e18_per_ohm_m_s": {"best conducting": {"300 K": [0.03, 0.3, 2.9, 23], "600 K": [0.018, 0.18, 1.8, 16], "900 K": [0.012, 0.12, 1.2, 11]}, "second": {"300 K": [0.02, 0.2, 1.9, 15], "600 K": [0.013, 0.13, 1.2, 11], "900 K": [0.009, 0.09, 0.89, 8.4]}, "third": {"300 K": [0.0015, 0.015, 0.16, 2.2], "600 K": [0.0032, 0.032, 0.32, 3.6], "900 K": [0.0037, 0.037, 0.37, 3.8]}}, "fermi_level_below_the_valence_band_top_eV": {"300 K": [-0.13, -0.07, 0.0, 0.08], "600 K": [-0.34, -0.22, -0.1, 0.03], "900 K": [-0.58, -0.4, -0.22, -0.04]}, "conductivity_mass_in_electron_masses": {"300 K": [1.6, 1.6, 1.7, 2.1], "600 K": [2.5, 2.5, 2.5, 2.8], "900 K": [3.4, 3.4, 3.4, 3.6]}, "seebeck_mass_in_electron_masses": {"300 K": [3.8, 3.8, 4.0, 4.8], "600 K": [5.1, 5.1, 5.2, 5.5], "900 K": [5.6, 5.6, 5.6, 5.7]}, "highest_power_factor_over_relaxation_time_1e10_W_per_m_K2_s": {"300 K": 22, "600 K": 47, "900 K": 56}, "doping_at_that_power_factor_per_cm3": {"300 K": 9e+20, "600 K": 1e+21, "900 K": 1e+21}, "seebeck_coefficient_at_that_power_factor_microvolt_per_K": {"300 K": 131, "600 K": 216, "900 K": 269}, "gap_of_these_bands_eV": 3.11}, "ground_state": {"method": "r²SCAN", "program": "dft", "energy_above_hull_meV_per_atom": 72, "magnetic_order": "none"}, "notes_on_the_results": {"notes": ["The bands have a gap of 3.11 eV, against a gap of 3.11 eV without spin–orbit coupling.", "Within 0.3 eV of their top, the valence bands have maxima at the zone-boundary point k = (0, 0.5, 0.5) (one valley), at the zone-boundary point k = (0.5, 0, 0.5) (one valley, 0.09 eV lower), at the zone-boundary point k = (0.5, 0, 0.5) (one valley, 0.18 eV lower) and at a point near k = (0.19, 0.51, 0.51) (2 valleys, 0.25 eV lower). Here k is in the reciprocal axes of the conventional cell. Valleys with a barrier of under 15 meV between them count as one.", "The highest power factor is sought among the dopings of 10¹⁷ to 10²¹ per cm³ that give the coefficient the carriers' own sign, and leave the Fermi level within 0.5 eV of the gap. At 600 and 900 K it is still rising at one of those limits."]}, "run_times": {"this_property": ["r²SCAN+SOC single point with band energies, 3 runs (6 atoms, 100 k-points): from 8 s (bands at 182 k-points) to 16 s (bands at 300 k-points) on 16 vCPUs (AMD EPYC), summing to 37 s.", "BoltzTraP2, band interpolation and Boltzmann transport (6 atoms, 6 bands, 661 irreducible k-points): 16 s on 4 vCPUs (AMD EPYC).", "BoltzTraP2, band interpolation and search for valleys (6 atoms, 6 bands, 661 irreducible k-points): 10 s on 4 vCPUs (AMD EPYC).", "Together these used 12 vCPU-minutes."]}}